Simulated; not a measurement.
{"title": "InCl(g) → InCl*, on GaAs(111)A-2×2", "sort": "adsorption of a growth species", "process": "epitaxy on GaAs from the vapour, or its doping, pretreatment or contamination", "equation": "InCl(g) → InCl*", "surface": "GaAs(111)A-2×2: one Ga vacancy in each 2×2 unit. It is clean. In the equation, * marks a group on the surface.", "molecules": ["indium monochloride"], "series": [{"series": "adsorption of a growth species, as the reaction changes (crystal: GaAs; face: (111)A-2×2; cover: none)", "what_changes": "the reaction", "here": "InCl(g) → InCl*"}, {"series": "adsorption of a growth species, as the face changes (reaction: InCl(g) → InCl*; crystal: GaAs; cover: none)", "what_changes": "the face", "here": "(111)A-2×2"}, {"series": "adsorption of a growth species, as the crystal changes (reaction: InCl(g) → InCl*; face: (111)A-2×2; cover: none)", "what_changes": "the crystal", "here": "GaAs"}], "method": {"slab": "The slab has 8 atomic layers, and was built at the bulk's r²SCAN+rVV10 lattice constants. Its lowest two layers are held, as is the underside's ending of H on three dangling bonds in four. The top's reconstruction and cover were chosen, and weren't tested against others. For this record DFT relaxed all but the 33 held atoms of the slab's 102 (Ga₄₅As₄₈H₉), in a periodic cell of 13.83 by 13.83 Å at 60° (1.66 nm²) that is 30 Å high.", "dft": "Plane-wave PAW DFT in our DFT code, with a cutoff of 510 eV (around which the plane waves fade out), a 2×2 mesh of k-points shifted from Γ by 0.5 and 0.5 of a step, Gaussian smearing of 0.02 eV and a dipole correction. Each gas is one molecule in a box, at the same cutoff. Structures were converged on r²SCAN+rVV10's own forces, to 0.03 eV/Å unless a doubt says otherwise, by our optimiser, in which a learned potential only chooses the next point. Each energy is then a single point with a search for lower electronic states, magnetic ones included. The values in HSE06-D3(BJ), rev-vdW-DF2, RPBE and ωB97M-V are such single points on r²SCAN+rVV10's structures, and not those methods' own minima or saddles. RPBE has no dispersion term, so can put a state that dispersion binds, as it does a large adsorbed molecule, far too high.", "search": "Where a state's sites or forms were searched, that was done with the potential PET-MAD (PET-MAD-S 1.6, learned from r²SCAN without spin), with D3(BJ) added. DFT relaxed the lowest few, and its lowest is given, passing over any that were seen to have split or swapped atoms. A lower form may exist.", "warnings": "The optimiser's points go through the program's interface for dynamics, which can warn of a trajectory's energy whenever the search jumps to an unrelated structure. A real change of electronic state at a given structure shows against its single point, and is then listed as a doubt."}, "known_errors": ["This sort of step hasn't been checked against measurements. Where 17 of our saddles' energies from the gas were set against experiments, mostly for small molecules on silicon and metals, r²SCAN+rVV10 was off by 0.38 eV on average (70% of their mean size), and too low in 16. On the same structures the error was 0.30 eV (55%) in rev-vdW-DF2, 0.28 eV (51%) in RPBE.", "On our structures, mostly of non-metals, VASP's single points repeated 133 of r²SCAN+rVV10's barriers to 0.008 eV on average (1% of their mean size), and 159 reaction energies to 0.012 eV (1%). A finer k-mesh moved such values by under 0.01 eV on average (under 1%), and by 0.17 eV at most.", "Energies are electronic ones, extrapolated to no smearing, with no zero-point, thermal or entropy terms and no spin–orbit coupling. They hold for this slab and coverage, and the slab's size wasn't varied for this case."], "values": [{"quantity": "adsorption energy", "definition": "The energy with the molecule in the lowest place that was found, less that of the surface and the molecule apart, so it's negative where it binds. No path from the gas was calculated.", "eV": {"r²SCAN+rVV10": -0.65, "HSE06-D3(BJ)": -0.83, "rev-vdW-DF2": -0.5, "RPBE": 0.0, "ωB97M-V": -0.58}, "agreement": "The slab's 4 methods with dispersion agree on the sign, and span 0.33 eV, or 51% of r²SCAN+rVV10's value."}], "states": {"about": "All of these are r²SCAN+rVV10's, unless a key names another method. An atom's number is its place in the cell, and a bonded neighbour is any atom within about 1.3 times the sum of the covalent radii, which at a saddle can be a mere contact. A slab's gap and edges are those of the whole thin slab at its k-points, surface states and underside included, so they aren't the material's own. Those points omit Γ, so they can overstate even the slab's gap, and serve only to compare states. Where a molecule has no bound empty level, its LUMO is a state of its box. The dipole is the whole cell's, and is positive where its positive end is on top.", "each": [{"state": "the surface", "formula": "Ga₄₅As₄₈H₉", "forms_relaxed_by_dft": 1, "gap_eV": {"r²SCAN+rVV10": 1.33, "HSE06-D3(BJ)": 1.68}, "band_edges_from_the_vacuum_eV": {"r²SCAN+rVV10": {"highest_filled": -4.57, "lowest_empty": -3.23}, "HSE06-D3(BJ)": {"highest_filled": -4.68, "lowest_empty": -2.99}}, "dipole_e_Å": 0.04}, {"state": "InCl in the gas", "formula": "InCl", "bonded_neighbours_Å": {"In1": "Cl2 2.41", "Cl2": "In1 2.41"}, "bader_charges_e": {"In1": 0.67, "Cl2": -0.67}, "homo_lumo_gap_eV": {"r²SCAN+rVV10": 4.3, "HSE06-D3(BJ)": 4.72}}, {"state": "InCl on the surface", "formula": "Ga₄₅InAs₄₈H₉Cl", "forms_relaxed_by_dft": 6, "bonded_neighbours_Å": {"In103": "Cl104 2.47, As11 3.16, As13 3.17", "Cl104": "In103 2.47"}, "bader_charges_e": {"In103": 0.61, "Cl104": -0.7}, "gap_eV": {"r²SCAN+rVV10": 1.32, "HSE06-D3(BJ)": 1.68}, "band_edges_from_the_vacuum_eV": {"r²SCAN+rVV10": {"highest_filled": -5.1, "lowest_empty": -3.78}, "HSE06-D3(BJ)": {"highest_filled": -5.23, "lowest_empty": -3.55}}, "dipole_e_Å": -0.45, "positions_Å": "As11 7.15 0.00 17.40; As13 10.25 1.79 17.40; In103 8.53 1.17 19.99; Cl104 9.69 -0.90 20.67"}]}, "run_times": ["relaxations with the learned potential PET-MAD and D3(BJ) (104 atoms): 245 s on 8 vCPUs (Intel Xeon).", "r²SCAN+rVV10 relaxation in our DFT code, with the learned potential PET-MAD choosing the steps, 7 runs (102 to 104 atoms): 126 to 2,880 s each on 16 vCPUs (AMD EPYC, Intel Xeon).", "r²SCAN+rVV10 single point in our DFT code, with a search for lower electronic states, 7 runs (102 to 104 atoms): 268 to 1,792 s each on 16 vCPUs (AMD EPYC, AMD EPYC 9755, Intel Xeon, Intel Xeon 6975P-C).", "rev-vdW-DF2 single point in our DFT code, with a search for lower electronic states, 2 runs (102 to 104 atoms): 209 to 511 s each on 16 vCPUs (AMD EPYC, Intel Xeon).", "RPBE single point in our DFT code, with a search for lower electronic states, 2 runs (102 to 104 atoms): 203 to 321 s each on 16 vCPUs (AMD EPYC, AMD EPYC 9755).", "HSE06-D3(BJ) single point in our DFT code, with a search for lower electronic states, 2 runs (102 to 104 atoms): 753 to 2,781 s each on 32 vCPUs (AMD EPYC, Intel Xeon).", "ωB97M-V single point in our DFT code, with a search for lower electronic states (102 atoms): 5,842 s on 32 vCPUs (Intel Xeon).", "r²SCAN+rVV10 relaxation of a molecule in our DFT code, with the learned potential PET-MAD choosing the steps (2 atoms): 14 s on 8 vCPUs (AMD EPYC).", "r²SCAN+rVV10 single point of a molecule in our DFT code, with a search for lower electronic states (2 atoms): 13 s on 8 vCPUs (AMD EPYC).", "rev-vdW-DF2 single point of a molecule in our DFT code, with a search for lower electronic states (2 atoms): 12 s on 8 vCPUs (AMD EPYC).", "RPBE single point of a molecule in our DFT code, with a search for lower electronic states (2 atoms): 6 s on 8 vCPUs (AMD EPYC).", "HSE06-D3(BJ) single point of a molecule in our DFT code, with a search for lower electronic states (2 atoms): 11 s on 8 vCPUs (AMD EPYC).", "ωB97M-V single point of a molecule in our DFT code, with a search for lower electronic states (2 atoms): 19 s on 8 vCPUs (AMD EPYC).", "ωB97M-V single point in our DFT code, with a search for lower electronic states (104 atoms): 117 s on one H100."]}